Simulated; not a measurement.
{"formula": "LaCuNb2O7Cl", "space_group": "P4/mmm", "property": "altermagnetism and spin splitting", "method": {"name": "r²SCAN+U (U = 3 eV on Cu)", "program": "dft", "known_error": "Its classing of a given order agreed with a second analysis for all 137 antiferromagnets in our tests, so it is as sure as the calculated order and structure."}, "notes": ["In the calculated order, spins are opposed in half of the Cu–Cu pairs at 3.86 Å and in all at 5.46 Å. The real crystal's pattern can be another.", "The remaining notes are on the crystal's structure and ground state.", "A real form can lie above another if it is made at high pressure or temperature. DFT can also misrank two forms, as r²SCAN puts rutile above anatase, and hcp Co above bcc.", "In our tests on ten oxides and oxychlorides of divalent Cu, the gap in r²SCAN with a U missed measured ones by 0.4 eV on average, and was from 1.0 too narrow to 0.4 too wide.", "r²SCAN+U can choose the wrong magnetic order, or give one to a crystal that really has none."], "caution": "The crystal's structure or ground state is in some doubt; see the notes after the results.", "structure": {"cell": {"a": 3.864, "c": 11.786}, "sites": [["La", "1a", 0, 0, 0], ["Cu", "1d", 0.5, 0.5, 0.5], ["Nb", "2h", 0.5, 0.5, 0.1934], ["O", "1c", 0.5, 0.5, 0], ["O", "2h", 0.5, 0.5, 0.3441], ["O", "4i", 0, 0.5, 0.1558], ["Cl", "1b", 0, 0, 0.5]], "relaxed_in": "r²SCAN+U (U = 3 eV on Cu)", "starting_structure": "a calculated one from the Materials Project"}, "values": {"is_altermagnet": false, "largest_spin_moment_within_a_sphere_μB": 0.67}, "ground_state": {"method": "r²SCAN+U", "program": "dft", "energy_above_hull_meV_per_atom": 46, "magnetic_order": "antiferromagnetic"}, "notes_on_the_results": {"notes": ["It isn't an altermagnet, since a translation takes one spin's atoms to the other's, which makes the two spins' bands the same at every k-point. None of the orders that were searched is one.", "The remaining notes are on the crystal's structure and ground state.", "Another structure of this formula, one from the Materials Project in space group Pbam, lies 15 meV per atom below the crystal."]}}